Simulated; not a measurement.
{"formula": "BaMg3Ge2", "space_group": "C2/m", "property": "surface energy and work function", "of": {"face": "(0 1 0)", "termination": "BaMg3Ge2, with BaMg3Ge2 at 2.24 Å beneath it as cut"}, "method": {"name": "r²SCAN on a slab", "program": "dft", "known_error": "In our r²SCAN tests, work functions were 0.2 eV too low on average and up to 0.7 (37 faces of 16 crystals), and five elements' mean surface energies within 21% of measurement; compounds' are untested."}, "notes": ["The surface stress is rough: in our test on one face of a metal, it went from 0.8 to 1.9 N/m with the mesh and the thickness.", "The slab is bare and stoichiometric. A learned potential (PET-OMat) chose its cut and starting positions, from which r²SCAN relaxed it. A reconstruction may have been missed, and no other thickness was tried."], "structure": {"cell": {"a": 18.268, "b": 4.472, "c": 11.127, "beta": 103.4}, "sites": [["Ba", "2a", 0, 0, 0], ["Ba", "4i", 0.1543, 0, 0.7056], ["Mg", "2d", 0, 0.5, 0.5], ["Mg", "4i", 0.0449, 0, 0.3463], ["Mg", "4i", 0.2139, 0, 0.3923], ["Mg", "4i", 0.3218, 0, 0.0242], ["Mg", "4i", 0.3738, 0, 0.7848], ["Ge", "4i", 0.197, 0, 0.1336], ["Ge", "4i", 0.3545, 0, 0.5352], ["Ge", "4i", 0.4725, 0, 0.2194]], "relaxed_in": "r²SCAN", "starting_structure": "a calculated one from the Alexandria database", "slab": {"atoms": 90, "thickness_A": 11.2, "surface_cell": {"a": 11.13, "b": 18.27, "gamma": 76.6}}}, "values": {"surface_energy_J_per_m2": 0.88, "work_function_eV": 3.49, "tensile_surface_stress_averaged_over_directions_N_per_m": 0.7, "outer_atoms_move_out_from_slab_middle_A": {"Ba": {"least": -0.07, "greatest": 0.18}, "Mg": {"least": -0.23, "greatest": 0.17}, "Ge": {"least": -0.29, "greatest": 0.03}}}, "ground_state": {"method": "r²SCAN", "program": "dft", "energy_above_hull_meV_per_atom": 48, "magnetic_order": "none"}, "notes_on_the_results": {"notes": ["The cut breaks 10.1 Ba–Mg (3.63 to 4.01 Å), 10.1 Mg–Ge (2.77 to 3.00 Å), 8.1 Ba–Ge (3.43 to 3.65 Å) and 7.1 Mg–Mg (3.04 to 3.32 Å) bonds per nm², besides 1.0 Mg–Mg (3.39 Å) contacts, for the two new faces together."]}, "run_times": {"this_property": ["The learned potential PET-OMat, first guess at the structure, which DFT may not use (18 atoms): 9 s on 4 vCPUs (AMD EPYC).", "The learned potential PET-OMat, screening and relaxations of candidate slabs, 3 runs (at most 112 atoms): from 47 s (1 face) to 7.4 min (14 faces) on 16 vCPUs (AMD EPYC), summing to 9.1 min.", "r²SCAN relaxation in a fixed cell, 5 runs (cell with vacuum): from 65 s (18 atoms, 36 k-points, 4 steps) to 4.0 min (36 atoms, 36 k-points, 5 steps) on 16 vCPUs (Intel Xeon), summing to 11 min.", "r²SCAN single point, 9 runs: from 39 s (18 atoms, 78 k-points, cell with vacuum) to 2.4 min (36 atoms, 252 k-points) on 16 vCPUs (Intel Xeon), summing to 16 min.", "Together these used 9.7 vCPU-hours.", "These runs were for 5 cuts of its faces together."]}}